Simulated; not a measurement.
{"formula": "Ag6AuZn2", "space_group": "C2/m", "property": "electric field gradients and quadrupole couplings", "method": {"name": "r²SCAN", "program": "dft", "known_error": "These runs use's own PAW data, which differ from the ground state's."}, "notes": ["The gradients are for atoms at rest. Vzz is the tensor's principal value of largest size. A coupling is the size of eQVzz/h, for the isotope's tabulated quadrupole moment Q (Stone, IAEA, INDC(NDS)-0833, 2021). A site's number counts its element's sites in the structure's order.", "Spin–orbit coupling is left out, which can move the gradients at and beside Au. In our tests it moved some heavy elements' by next to nothing, and Bi's in Bi₂Se₃ by over half."], "caution": "Some of these results are doubtful; see the notes after them.", "values": {"sites": {"Ag1": {"Vzz_1e21_V_per_m2": 1.48, "asymmetry": 0.78}, "Ag2": {"Vzz_1e21_V_per_m2": -0.76, "asymmetry": 0.24}, "Ag3": {"Vzz_1e21_V_per_m2": -2.29, "asymmetry": 0.56}, "Au": {"Vzz_1e21_V_per_m2": -7.88, "asymmetry": 0.24, "Vzz_axis": "along b", "isotope": "197Au", "quadrupole_coupling_size_MHz": 104, "highest_NQR_line_MHz": 52.6}, "Zn": {"Vzz_1e21_V_per_m2": 2.16, "asymmetry": 0.34, "isotope": "67Zn", "quadrupole_coupling_size_MHz": 6.36, "highest_NQR_line_MHz": 1.87}}}, "structure": {"cell": {"a": 10.559, "b": 2.964, "c": 10.035, "beta": 107.99}, "sites": [["Ag", "4i", 0.0198, 0, 0.3522], ["Ag", "4i", 0.3121, 0, 0.4131], ["Ag", "4i", 0.3293, 0, 0.1248], ["Au", "2a", 0, 0, 0], ["Zn", "4i", 0.3502, 0, 0.794]], "relaxed_in": "r²SCAN", "starting_structure": "a calculated one from the Alexandria database"}, "ground_state": {"method": "r²SCAN", "program": "dft", "energy_above_hull_meV_per_atom": 15, "magnetic_order": "none"}, "notes_on_the_results": {"notes": ["By Löwdin's projections in the DFT code, Au's d orbitals hold 9.79 electrons, and dxy + dx²−y² − (dxz + dyz)/2 − dz² is +0.01, with z along the axis of Vzz. These counts move charge from anions to cations, so they compare only between sites with like neighbours, and to about 0.03 electron. A positive imbalance makes Vzz more positive, but uneven p orbitals, which aren't counted, often outweigh it.", "The gradient at Au is less sure than the known error says. Those of linear gold(I) were 11 to 38% too small, and those of square-planar gold(III) up to 1.9 mm/s off, most of all where the measured one is near zero.", "At Ag1, Ag2, Ag3 and Zn, a coarser mesh of k-points may change the gradient by up to a quarter, or by 0.04 × 10²¹ V/m² where it is small."]}, "run_times": {"this_property": ["r²SCAN single point with electric field gradients (9 atoms, 3,024 k-points): 89 s on 16 vCPUs (Intel Xeon).", "r²SCAN single point with electric field gradients on a coarser k-mesh as a check (9 atoms, 1,458 k-points): 23 s on 16 vCPUs (Intel Xeon).", "r²SCAN single point (9 atoms, 576 k-points): 13 s on 16 vCPUs (AMD EPYC).", "Together these used 33 vCPU-minutes."]}}